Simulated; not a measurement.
{"formula": "La3YO6", "space_group": "Ia-3", "property": "lattice thermal conductivity", "of": {"temperature_K": 600}, "method": {"name": "the phonons' Boltzmann equation with three-phonon, four-phonon and isotope scattering, and wave-like tunnelling between branches, on forces from r²SCAN", "program": "The DFT code, phono3py 4.13 and FourPhonon 1.3, with our own scripts for the force constants", "known_error": "In our test of r²SCAN near 300 K on 7 crystals with such strongly damped phonons, it was typically a factor of 1.4 from the measured value, and mostly too low."}, "notes": ["The conductivity is the ordered model's. Scattering by disorder is left out, so the disordered alloy's may be several times lower, above all where it mixes unlike masses.", "The conductivity is a mean over directions, for the perfect lattice as it is at 0 K, whether or not that survives to this temperature.", "The force constants were fitted to the forces in 36 randomly displaced supercells, with Born charges found by perturbation theory with r²SCAN.", "The strongest bonds set the cubic forces' share, which says little of a loosely held atom.", "The carriers' medians are weighted by the heat that each mode carries, and that of the free path needn't be the product of the other two. These medians follow whichever modes still carry the heat, so more scattering can raise them.", "Branches are counted from the lowest at each wavevector.", "The phonons' mesh has 125 wavevectors, and a listed mode's share of the heat is that of all its equivalent wavevectors together. The modes nearest Γ also stand for the longer waves that the mesh misses, so their shares, and those of the lowest frequencies, depend on the mesh.", "Tunnelling between branches is in the conductivity, and is left out of the shares of the heat and of the medians. Tunnelling isn't calculated again for any figure in grains, with one isotope or without four-phonon scattering.", "The grains' walls are taken to scatter every phonon.", "Wavevectors q are in the reciprocal axes of the conventional cell.", "The remaining notes are on the crystal's structure and ground state.", "The gap in r²SCAN is typically 20 to 30% too narrow, by our tests."], "caution": "Some of these results are doubtful; see the notes after them.", "structure": {"cell": {"a": 11.192}, "sites": [["La", "24d", 0.2815, 0, 0.25], ["Y", "8a", 0, 0, 0], ["O", "48e", 0.0954, 0.1343, 0.6266]], "relaxed_in": "r²SCAN", "starting_structure": "an ordered model of a disordered alloy, made by putting other elements into a structure from the Materials Project or the Crystallography Open Database and relaxing it with the learned potential PET-OMat"}, "values": {"conductivity_W_per_m_K": 3.3, "isotopically_pure_conductivity_W_per_m_K": 3.3, "conductivity_in_100_nm_grains_W_per_m_K": 2.5, "lattice_thermal_diffusivity_mm2_per_s": 1.5, "isochoric_heat_capacity_MJ_per_m3_K": 2.27, "heat_carriers": {"median_free_path_nm": 39, "median_speed_km_per_s": 2.6, "median_lifetime_ps": 11, "percent_of_heat_capacity_that_carries_half_the_heat": 0.54}, "frequency_below_which_heat_is_carried_cm-1": {"50%": 45, "90%": 107}, "percent_of_heat_by_frequency_cm-1": {"0 to 40": 35, "40 to 60": 33, "60 to 80": 16, "80 to 100": 4, "100 to 120": 4, "120 to 140": 3, "140 to 160": 1, "over 160": 4}, "percent_of_heat_by_branch": {"1": 28, "2": 25, "3": 22, "4": 3, "5": 2, "6": 1, "7 to 120": 18}, "modes_that_carry_the_most_heat": [{"branch": 3, "at": "q = (1/5, 1/5, 0)", "equivalent_wavevectors": 12, "frequency_cm-1": 47, "speed_km_per_s": 5.4, "lifetime_ps": 13, "percent_of_heat": 15.0}, {"branch": 1, "at": "q = (1/5, 1/5, 0)", "equivalent_wavevectors": 12, "frequency_cm-1": 22, "speed_km_per_s": 2.5, "lifetime_ps": 50, "percent_of_heat": 12.5}, {"branch": 2, "at": "q = (1/5, 1/5, 0)", "equivalent_wavevectors": 12, "frequency_cm-1": 25, "speed_km_per_s": 3.0, "lifetime_ps": 30, "percent_of_heat": 10.7}, {"branch": 1, "at": "q = (2/5, 1/5, 1/5)", "equivalent_wavevectors": 24, "frequency_cm-1": 40, "speed_km_per_s": 2.7, "lifetime_ps": 15, "percent_of_heat": 6.6}, {"branch": 2, "at": "q = (2/5, 1/5, 1/5)", "equivalent_wavevectors": 24, "frequency_cm-1": 40, "speed_km_per_s": 2.6, "lifetime_ps": 14, "percent_of_heat": 5.3}, {"branch": 3, "at": "q = (2/5, 0, 0)", "equivalent_wavevectors": 6, "frequency_cm-1": 65, "speed_km_per_s": 5.3, "lifetime_ps": 9.1, "percent_of_heat": 4.1}, {"branch": 2, "at": "q = (2/5, 0, 0)", "equivalent_wavevectors": 6, "frequency_cm-1": 36, "speed_km_per_s": 2.9, "lifetime_ps": 18, "percent_of_heat": 2.5}, {"branch": 1, "at": "q = (2/5, 0, 0)", "equivalent_wavevectors": 6, "frequency_cm-1": 35, "speed_km_per_s": 2.8, "lifetime_ps": 18, "percent_of_heat": 2.4}], "heat_capacity_weighted_anharmonic_linewidth_percent_of_frequency": 4.9, "cubic_forces_at_classical_thermal_displacements_percent_of_harmonic": 21, "four_phonon_percent_of_heat_carrying_phonons_scattering": 5, "tunnelling_percent_of_conductivity": 21}, "ground_state": {"method": "r²SCAN", "program": "dft", "energy_above_hull_meV_per_atom": 23, "magnetic_order": "none"}, "notes_on_the_results": {"notes": ["The conductivity would be 4% higher without four-phonon scattering, and 1% higher in the relaxation-time approximation.", "Our own correction for the longest sound waves, which phono3py's mesh samples poorly, gives 16% of the conductivity.", "At 600 K its phonons are strongly damped. Heat then also shifts their frequencies, which is left out, and can change the value by a third or more.", "A separate calculation of its harmonic spectrum, by frozen waves, found no imaginary mode at its own wavevectors.", "The remaining notes are on the crystal's structure and ground state.", "Another structure of this formula, one built by analogy in space group R-3, lies 20 meV per atom below the crystal."]}, "run_times": {"this_property": ["Drawing of randomly displaced supercells: 3 s on 4 vCPUs (Intel Xeon).", "r²SCAN single point, 40 runs: from 13 s (120 atoms, 2 k-points) to 86 s (200 atoms, 4 k-points) on 16 vCPUs (AMD EPYC), summing to 27 min.", "r²SCAN DFPT permittivity and Born charges with their ground state (40 atoms, 3×3×3 k-mesh, 3×3×3 k-mesh for the density and further k-points of its own for the field's response): 42 s on 16 vCPUs (AMD EPYC).", "phono3py and FourPhonon, phonon Boltzmann transport with three-phonon scattering and randomly sampled four-phonon processes, after a fit of force constants to given forces (40 atoms, 125 three-phonon q-points): 3.0 min on 16 vCPUs (Intel Xeon).", "Together these used 8.2 vCPU-hours."]}}